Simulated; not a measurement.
{"formula": "Zr4C2P", "space_group": "Cmcm", "property": "optical response and colour of a metal", "method": {"name": "r²SCAN", "program": "dft", "known_error": "In our tests on 21 metals, its reflectance near 633 nm missed the measured one by 4 percentage points in the median, but by 19 to 28 in copper, TiN and AuAl₂, and in an earlier test by 38 in VN."}, "notes": ["The spectrum is that of independent particles, without local fields or spin–orbit coupling. The free electrons' damping isn't calculated, but taken as 0.1 eV. The transitions between bands are smeared by 0.1 eV, and their lifetimes, which would smooth peaks and dips, are left out.", "A reflectance is a flat surface's at normal incidence, and the colour is that of its mirror reflection in daylight. They and ε are means over polarisations. The film is free-standing and has that mean ε, and the sunlight is AM1.5G. The sphere is far smaller than the wavelength, and a value for a range is a mean over photon energy.", "The lowest plasmon is taken as the first energy at which ε₁ rises through zero with an ε₂ under 2, or under 5 if that zero is sharp. The strongest peak of energy loss can lie far higher. Over 8 eV ε₁ often grazes zero, so the plasmon can be many eV wide, and another zero could have counted. Its energy hasn't been tested against measurement."], "structure": {"cell": {"a": 3.444, "b": 11.117, "c": 11.573}, "sites": [["Zr", "4a", 0, 0, 0], ["Zr", "4c", 0, 0.4337, 0.25], ["Zr", "8f", 0, 0.2667, 0.61], ["C", "8f", 0, 0.3635, 0.0631], ["P", "4c", 0, 0.1068, 0.25]], "relaxed_in": "r²SCAN", "starting_structure": "a calculated one from the Alexandria database"}, "values": {"unscreened_plasma_energy_of_free_electrons_eV": 2.86, "least_unscreened_plasma_energy_over_polarisations_eV": 2.46, "polarisation_of_plasmon_and_onset": "along a", "lowest_plasmon_eV": 18.91, "interband_onset_eV": null, "reflectance_percent": {"450 nm": 41, "550 nm": 40, "633 nm": 44, "650 nm": 45}, "permittivity_at_633_nm": {"ε1": 2.7, "ε2": 13}, "interband_ε2": {"0.5 eV": 35, "0.75 eV": 41, "1 eV": 37, "1.25 eV": 27, "1.5 eV": 21, "2 eV": 13, "3 eV": 12, "5 eV": 9.1}, "colour_CIELAB": {"L*": 70, "a*": 2, "b*": 0, "C*": 2}, "sunlight_absorbed_by_an_opaque_piece_percent": 49, "daylight_through_a_10_nm_film_percent": 34, "width_of_hyperbolic_range_eV": 0.0, "absorption_of_a_small_sphere_in_water_um2_per_um3": {"400 to 700 nm": 15, "700 to 1350 nm": 5.9}, "mean_interband_ε2_from_800_to_2500_nm": 33}, "ground_state": {"method": "r²SCAN", "program": "dft", "energy_above_hull_meV_per_atom": 28, "magnetic_order": "none"}, "notes_on_the_results": {"notes": ["The free electrons' plasma energy is 2.86 eV (3.4 along a, 2.7 along b and 2.5 along c). The plasmon is given for light polarised along a, where the crystal conducts best. That polarisation's ε₁ first rises through zero at 0.54 eV, but with an ε₂ of 35 that is too damped to count as a plasmon. The lowest zero that is sharp, or has little loss, is the plasmon at 18.91 eV.", "Up to 8 eV, the mean ε₂ of the transitions between bands has a local peak of 41 at 0.8 eV. For light polarised along a, the ε₂ of the transitions between bands is already over 1 at 0.3 eV, the lowest energy that is looked at, so no onset is given. A clear window, in which it stays under 1 just above the plasmon, is looked for only where the plasmon lies under 5 eV.", "At 633 nm, depending on the polarisation, it reflects 43% along a, 45% along b and 44% along c, a contrast of 2 points.", "The absorption of a small sphere of it in water has no strong, clear peak between 0.5 and 5 eV, but rises to 48 μm² per μm³ by 5 eV. The sphere's plasmon needs ε₁ near −3.5 and a small ε₂.", "From 0.94 eV to 1.91 eV, ε₁ is negative for one polarisation and positive for another, and that is the widest of several such stretches. But to count as hyperbolic it has to be larger in size than ε₂ in both, and no such range is 0.05 eV wide. Within that stretch it comes nearest at 1.12 eV, where ε is 1.9 + 38i along a, −8.4 + 34i along b and 8.6 + 26i along c."]}, "run_times": {"this_property": ["r²SCAN single point with independent-particle optics (14 atoms, 324 k-points, 169 bands, k·p interpolation between the k-points): 3.0 min on 4 vCPUs (AMD EPYC)."]}}